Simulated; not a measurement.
{"formula": "KCdSb", "space_group": "P4/nmm", "property": "Seebeck coefficient against doping and temperature", "of": {"carriers": "electrons"}, "method": {"name": "Boltzmann equation at a constant relaxation time, on r²SCAN's bands with spin–orbit coupling and without rVV10", "program": "The DFT code and BoltzTraP2 26.3.1", "known_error": "In our tests on six undoped semimetals at 300 K, it had the wrong sign in four, and missed the measured coefficients by 9 to 177 μV/K. In later tests with the DFT code on ScAs and WSi₂, whose bands overlap by over 1 eV, it had the right signs, and missed their small coefficients by up to 7 μV/K. In our tests on 18 doped crystals with gaps under 1 eV in r²SCAN, it missed 76 measured coefficients by 24 μV/K in the median, and nine in ten by under 100. Our checks add no k-points between the lines that a note describes, so a value can occasionally be off by several times what they show, above all where many bands cross near an edge, as in a supercell."}, "notes": ["The undoped values hang on the gap, and the coefficient above all on the assumption that electrons and holes have the same relaxation time.", "Each mass is that of one parabolic band with as many electrons and the same conductivity or Seebeck coefficient. Those are of the electrons alone, and count the undoped crystal's own among them.", "While one sign of carrier conducts, the coefficient depends on how the relaxation time changes with energy, and not on its length. The second set of values has scattering in proportion to the density of states, which in doped crystals missed measurements by more, nearly always falling short, and sometimes had the wrong sign.", "Doping only moves the Fermi level in the static crystal's bands, which is crude at 10²¹ per cm³. Phonon drag and polarons are left out, and whether the crystal can be so doped or so heated isn't calculated.", "The remaining notes are on the crystal's structure and ground state.", "A real form can lie above another if it is made at high pressure or temperature. DFT can also misrank two forms, as r²SCAN puts rutile above anatase, and hcp Co above bcc."], "caution": "Some of these results are doubtful; see the notes after them.", "values": {"net_doping_per_cm3": [1e+18, 1e+19, 1e+20, 1e+21], "seebeck_coefficient_microvolt_per_K": {"300 K": [-41, -55, -47, null], "600 K": [-39, -46, -67, null], "900 K": [-33, -37, -65, null]}, "seebeck_coefficient_with_scattering_by_density_of_states_microvolt_per_K": {"300 K": [-122, -124, -43, null], "600 K": [-110, -109, -71, null], "900 K": [-103, -101, -78, null]}, "seebeck_coefficient_by_axis_microvolt_per_K": {"a": {"300 K": [-41, -55, -47, null], "600 K": [-39, -46, -67, null], "900 K": [-33, -37, -65, null]}, "c": {"300 K": [null, null, null, null], "600 K": [null, null, null, null], "900 K": [null, null, null, null]}}, "conductivity_over_relaxation_time_1e18_per_ohm_m_s": {"300 K": [5.0, 5.2, 13, null], "600 K": [8.9, 9.1, 14, null], "900 K": [13, 13, 16, null]}, "conductivity_over_relaxation_time_by_axis_1e18_per_ohm_m_s": {"a": {"300 K": [7.4, 7.8, 20, null], "600 K": [13, 14, 21, null], "900 K": [19, 19, 24, null]}, "c": {"300 K": [null, null, 0.078, null], "600 K": [null, null, 0.079, null], "900 K": [null, null, 0.085, null]}}, "undoped_seebeck_coefficient_microvolt_per_K": {"300 K": -39, "600 K": -38, "900 K": -32}, "undoped_seebeck_coefficient_with_scattering_by_density_of_states_microvolt_per_K": {"300 K": -121, "600 K": -110, "900 K": -103}, "undoped_seebeck_coefficient_by_axis_microvolt_per_K": {"a": {"300 K": -39, "600 K": -38, "900 K": -32}, "c": {"300 K": null, "600 K": null, "900 K": null}}, "undoped_conductivity_over_relaxation_time_1e18_per_ohm_m_s": {"300 K": 4.9, "600 K": 8.9, "900 K": 13}, "undoped_conductivity_over_relaxation_time_by_axis_1e18_per_ohm_m_s": {"a": {"300 K": 7.4, "600 K": 13, "900 K": 19}, "c": {"300 K": null, "600 K": null, "900 K": null}}, "undoped_carriers_of_each_sign_per_cm3": {"300 K": 2.4e+19, "600 K": 4.8e+19, "900 K": 7.5e+19}, "fermi_level_above_the_conduction_band_bottom_eV": {"300 K": [0.01, 0.01, 0.11, null], "600 K": [0.02, 0.03, 0.12, null], "900 K": [0.05, 0.05, 0.13, null]}, "conductivity_mass_in_electron_masses": {"300 K": [0.21, 0.21, 0.22, null], "600 K": [0.22, 0.22, 0.23, null], "900 K": [0.23, 0.23, 0.24, null]}, "seebeck_mass_in_electron_masses": {"300 K": [0.62, 0.61, 0.35, null], "600 K": [0.42, 0.42, 0.34, null], "900 K": [0.35, 0.35, 0.32, null]}, "highest_power_factor_over_relaxation_time_1e10_W_per_m_K2_s": {"300 K": 4.2, "600 K": 6.4, "900 K": 8.5}, "doping_at_that_power_factor_per_cm3": {"300 K": 5e+19, "600 K": 1e+20, "900 K": 2e+20}, "seebeck_coefficient_at_that_power_factor_microvolt_per_K": {"300 K": -73, "600 K": -65, "900 K": -63}, "gap_of_these_bands_eV": 0.01}, "structure": {"origin_choice": 2, "cell": {"a": 4.786, "c": 8.218}, "sites": [["K", "2c", 0.25, 0.25, 0.3431], ["Cd", "2a", 0.75, 0.25, 0], ["Sb", "2c", 0.25, 0.25, 0.7877]], "relaxed_in": "r²SCAN+rVV10", "starting_structure": "a calculated one from the Materials Project"}, "ground_state": {"method": "r²SCAN+rVV10", "program": "dft", "energy_above_hull_meV_per_atom": 6, "magnetic_order": "none"}, "notes_on_the_results": {"notes": ["The undoped crystal's own electrons and holes change the coefficient by 10 μV/K or more up to 10¹⁹ per cm³ at 300 K, up to 10²⁰ at 600 K and up to 10²⁰ at 900 K, and the second set's often at heavier doping and lower temperature too. Those values hang on the gap, and on giving electrons and holes the same relaxation time. r²SCAN usually makes a gap too narrow. HSE06 gives these bands a gap of 0.14 eV.", "The bands have a gap of 0.01 eV, against a gap of 0.08 eV without spin–orbit coupling. A narrow gap or an overlap can change much with the method, and these results with it.", "Within 0.3 eV of their bottom, the conduction bands have minima at a point near k = (0.02, 0.02, 0.02) (one valley). Here k is in the reciprocal axes of the conventional cell. Valleys with a barrier of under 15 meV between them count as one. Where two bands cross, the interpolation can make the crossing look like a valley.", "The sums count the calculated bands' states within 1.2 eV of the band edges, with BoltzTraP2's limit on the Fermi function's argument (fd._FD_XMAX) set to 60. For the second set, our script finds the mean squared velocity at each energy in bins of 0.005 meV, on up to eight randomly shifted k-meshes.", "BoltzTraP2 interpolated the bands from 315 k-points that symmetry leaves distinct, and misses further points near the edges by about 1 meV. The crystal's lattice planes lie up to 8.2 Å apart, so each k-point near a band edge was put on a line of 12 across the zone, at right angles to those planes. As a check, the sums were repeated with lines of half as many, and with a Fourier series that is smoother from one line to the next, and on a coarser mesh of the interpolated bands, each time with other random shifts. That changes the given tables of Seebeck coefficients and conductivities by 5% or less, with a coefficient's size taken as at least 86 μV/K and at most 500. Any that it changes by over 5%, or doesn't give, is null, as is an axis's coefficient wherever its conductivity is. So is any mass or power factor that rests on one, or itself changes by over 10%, or whose best doping isn't settled.", "A Seebeck coefficient is also null where the Fermi level would lie over 0.5 eV beyond the gap, which wasn't calculated.", "The values without an axis are for grains of all orientations side by side. It can conduct under 5% as well along c as it does at best, so the coefficient there is of little use, and a few carriers of the other sign can set it.", "The highest power factor is sought among the dopings of 10¹⁷ to 10²¹ per cm³ that give the coefficient the carriers' own sign, and leave the Fermi level within 0.5 eV of the gap. At 300, 600 and 900 K its coefficient is under 100 μV/K in size, so the carriers' own conduction of heat would leave a poor thermoelectric.", "The remaining notes are on the crystal's structure and ground state.", "The crystal lies 6 meV per atom above another structure of this formula, one built by analogy with a form of NaCdSb, in space group Pnma.", "In r²SCAN+rVV10, a gap as narrow as this crystal's is often half the real one, or less."]}, "run_times": {"this_property": ["r²SCAN single point, 2 runs (6 atoms): 9 s (75 k-points) and 17 s (486 k-points) on 4 vCPUs.", "r²SCAN single point with band energies, 4 runs (6 atoms, 256 k-points): from 11 s (bands at 4 k-points) to 20 s (bands at 126 k-points) on 4 vCPUs (AMD EPYC), summing to 58 s.", "r²SCAN+SOC single point with band energies, 4 runs (6 atoms, 294 k-points): from 10 s (bands at 30 k-points) to 24 s (bands at 88 k-points) on 16 vCPUs (Intel Xeon), summing to 74 s.", "r²SCAN+SOC single point with band energies (6 atoms, 294 k-points, bands at 64 k-points): 85 s on 4 vCPUs (Intel Xeon).", "BoltzTraP2, band interpolation and Boltzmann transport, 4 runs (6 atoms, 5 bands): from 7 s to 24 s (both of those: 315 irreducible k-points) on 4 vCPUs (AMD EPYC), summing to 59 s.", "BoltzTraP2, band interpolation and search for valleys (6 atoms, 5 bands, 257 irreducible k-points): 8 s on 4 vCPUs (AMD EPYC).", "Together these used 35 vCPU-minutes."]}}